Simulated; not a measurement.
{"formula": "C12H16Cl2MnN2O3", "space_group": "P-1", "property": "refractive index and optical absorption", "method": {"name": "r²SCAN+rVV10 by independent particles, moved to HSE06's gap, without excitons, local fields, phonons or spin–orbit coupling", "program": "dft", "known_error": "We have no test on magnets, and in our tests on 54 other crystals with direct gaps over 1.2 eV, it missed the refractive index measured below the gap by 3% on average."}, "notes": ["In a magnet one shift for all transitions is crude, and those within an ion's own shell, which colour many such crystals, are missing.", "The onsets share the error of HSE06's gap. We have no test on such magnets, and in our tests on 44 magnetic insulators of 3d metals HSE06 missed the measured gap by 0.7 eV on average.", "Coordinates of k are in the reciprocal axes of the conventional cell.", "The remaining notes are on the crystal's structure and ground state.", "Without a U, the gap in r²SCAN+rVV10 of a compound with moments on an open d shell can be several times too narrow.", "r²SCAN+rVV10 can choose the wrong magnetic order, or give one to a crystal that really has none."], "caution": "Some of these results are doubtful; see the notes after them.", "values": {"refractive_index_at_long_wavelengths": 1.67, "electronic_permittivity": 2.78, "refractive_index_at_589_nm": 1.69, "refractive_index_at_589_nm_by_polarisation": {"at 49° from c": 1.59, "at 39° from a": 1.72, "at 41° from c": 1.76}, "birefringence_at_long_wavelengths": 0.16, "birefringence_at_589_nm": 0.174, "abbe_number": 36, "onset_of_direct_absorption_at_1_per_μm_eV": 3.98, "onset_above_band_gap_eV": 0.17, "onset_of_direct_absorption_at_10_per_μm_eV": 5.77, "direct_absorption_at_589_nm_per_μm": 0, "efficiency_of_an_ideal_solar_cell_0.5_μm_thick_by_direct_absorption_percent": 0.1}, "structure": {"cell": {"a": 7.825, "b": 9.594, "c": 11.196, "alpha": 71.73, "beta": 70.31, "gamma": 75.56}, "sites": [["N", "2i", 0.0073, 0.0025, 0.2664], ["N", "2i", 0.2218, 0.6786, 0.0358], ["H", "2i", 0.0696, 0.3209, 0.6428], ["H", "2i", 0.0979, 0.4458, 0.3086], ["H", "2i", 0.0996, 0.4692, 0.7472], ["H", "2i", 0.1094, 0.7294, 0.5126], ["H", "2i", 0.1392, 0.33, 0.1094], ["H", "2i", 0.2164, 0.1823, 0.3771], ["H", "2i", 0.2703, 0.9964, 0.6884], ["H", "2i", 0.3598, 0.8194, 0.5464], ["H", "2i", 0.3471, 0.3448, 0.8829], ["H", "2i", 0.3808, 0.7924, 0.8624], ["H", "2i", 0.3757, 0.7795, 0.2414], ["H", "2i", 0.3795, 0.5585, 0.402], ["H", "2i", 0.3855, 0.0833, 0.1239], ["H", "2i", 0.427, 0.9742, 0.2741], ["H", "2i", 0.4739, 0.5818, 0.7561], ["H", "2i", 0.4784, 0.3498, 0.5993], ["Mn", "2i", 0.1, 0.8727, 0.118], ["C", "2i", 0.0406, 0.5435, 0.2431], ["C", "2i", 0.0765, 0.8042, 0.5753], ["C", "2i", 0.1048, 0.1471, 0.3628], ["C", "2i", 0.1418, 0.0504, 0.284], ["C", "2i", 0.1573, 0.5514, 0.1048], ["C", "2i", 0.1679, 0.9517, 0.6722], ["C", "2i", 0.1977, 0.4299, 0.0517], ["C", "2i", 0.2162, 0.8547, 0.5929], ["C", "2i", 0.3126, 0.4387, 0.9255], ["C", "2i", 0.3327, 0.6867, 0.9134], ["C", "2i", 0.3363, 0.9964, 0.2119], ["C", "2i", 0.383, 0.5698, 0.8549], ["O", "2i", 0.0374, 0.6735, 0.279], ["O", "2i", 0.3484, 0.8682, 0.1707], ["O", "2i", 0.4323, 0.6499, 0.3573], ["Cl", "2i", 0.2022, 0.0819, 0.9253], ["Cl", "2i", 0.3005, 0.341, 0.4936]], "relaxed_in": "r²SCAN+rVV10", "starting_structure": "a measured one from the Crystallography Open Database"}, "ground_state": {"method": "r²SCAN+rVV10", "program": "dft", "energy_above_hull_meV_per_atom": 185, "magnetic_order": "antiferromagnetic"}, "notes_on_the_results": {"notes": ["Every transition is moved up by 1.60 eV, which makes the least direct gap 3.82 eV, as in HSE06. That is also its band gap.", "The transition across r²SCAN+rVV10's least direct gap, at the zone-boundary point k = (0.5, 0, 0), is weak: its Kane energy 2|p|²/m is 0.02 eV, as a mean over polarisations. The first transition at that point whose mean Kane energy is 1 eV or more lies 2.74 eV higher.", "Some polarisation reaches 1 per μm at 3.82 eV, but from 5.00 to 5.26 eV none does, and only at 5.53 eV do they all. The first polarisation lies at 42° from b and the last at 45° from a, 69° apart. In between, the strongest absorption falls back to 0.03 per μm, at 5.14 eV.", "Up to 11 eV, the mean ε₂, smoothed by 0.1 eV, has peaks of 0.17 at 4.2 eV and 3.2 at 6.8 eV.", "A weaker band lies below the main absorption, and the onset at 1 per μm may be either's.", "The remaining notes are on the crystal's structure and ground state.", "Its volume ends 6% smaller than in the measured structure from which it began. The calculation leaves out thermal and zero-point expansion."]}, "run_times": {"this_property": ["HSE06 single point with band energies (72 atoms, 12 k-points, bands at 7 k-points, spin-polarised): 3.8 min on 32 vCPUs (Intel Xeon).", "r²SCAN+rVV10 single point with independent-particle optics (72 atoms, 60 k-points, 308 bands, k·p interpolation between the k-points, spin-polarised): 3.9 min on 16 vCPUs (AMD EPYC).", "r²SCAN+rVV10 single point with independent-particle optics (72 atoms, 60 k-points, 1 k-point for the optics, 104 empty bands, spin-polarised): 7.8 min on 16 vCPUs (Intel Xeon).", "Together these used 5.1 vCPU-hours."]}}